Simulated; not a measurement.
{"formula": "Ca3Al3N5", "space_group": "P-1", "property": "Bader charges", "method": {"name": "r²SCAN, with Bader's analysis of the density", "program": "our DFT code", "known_error": "In our tests on over 100 crystals, our DFT code's and VASP's mean charges of an element differed by 0.01 e in the median, and by about 0.3 e at most, in perchlorates, where our DFT code's match a calculation with all the electrons."}, "notes": ["Sites are numbered by element in the order of the structure's list, and are given only where an element's atoms differ by 0.05 e or more.", "A Bader charge is not an oxidation state: in a salt it's usually smaller, and in an alloy it also counts how the atoms share the space.", "Our own script averages the atoms' charges, and gives any maximum of the density on a bond between two like atoms of a non-metal or metalloid to those atoms.", "The remaining notes are on the crystal's structure and ground state.", "The gap in r²SCAN is typically 20 to 30% too narrow, by our tests."], "values": {"mean_charges_e": {"Ca": 1.47, "Al": 2.46, "N": -2.36}, "charges_of_unlike_sites_e": {"N1": -2.42, "N2": -2.32, "N3": -2.31, "N4": -2.31, "N5": -2.42}, "mean_basin_volumes_Å3": {"Ca": 12.7, "Al": 3.8, "N": 19.1}}, "structure": {"cell": {"a": 5.626, "b": 6.91, "c": 8.286, "alpha": 108.28, "beta": 104.55, "gamma": 95.87}, "sites": [["Ca", "2i", 0.163, 0.1416, 0.2009], ["Ca", "2i", 0.1664, 0.3619, 0.8833], ["Ca", "2i", 0.3107, 0.9234, 0.6066], ["Al", "2i", 0.2057, 0.4532, 0.571], ["Al", "2i", 0.3746, 0.6231, 0.2898], ["Al", "2i", 0.4062, 0.8143, 0.9693], ["N", "2i", 0.113, 0.563, 0.3859], ["N", "2i", 0.2472, 0.7237, 0.1097], ["N", "2i", 0.2628, 0.022, 0.8978], ["N", "2i", 0.3365, 0.2094, 0.517], ["N", "2i", 0.4646, 0.6037, 0.7852]], "relaxed_in": "r²SCAN", "starting_structure": "a calculated one from the Materials Project"}, "ground_state": {"method": "r²SCAN", "program": "our DFT code", "energy_above_hull_meV_per_atom": 0, "magnetic_order": "none"}, "run_times": {"this_property": ["Our DFT code, r²SCAN single point with Bader charges (22 atoms, 175 k-points): 17 s on 16 vCPUs (AMD EPYC)."]}}